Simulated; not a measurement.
{"material": "amorphous SiO₂/largely crystalline HfO₂ with an oxide layer of 75% Tb and 25% Ti", "family": "dipole layers between amorphous silica and largely crystalline hafnia", "design": {"dopant": "Ti", "codopant": "Tb", "share": 75}, "added_cations_1e14_per_cm2": {"Tb": 5.44, "Ti": 1.81}, "method": "Learned potentials made this structure. NEP89 quenched the two films, and PET-MAD relaxed them, and then, with every mass set to 25 u, melted the middle of the stack at 5000 K, held it at 3200 K for 4.5 ps, cooled it to 1400 K in 9 ps and then to 100 K, and relaxed it. r²SCAN in our DFT code at 500 eV (PAW, Γ point, dipole correction) then relaxed it for up to 12 steps, towards 0.12 eV/Å. Atoms tagged 0 stayed where the potentials put them, and those tagged 2 moved as one body. The undoped stacks' and crystalline oxides' values were calculated beforehand in our DFT code, with the same PAW files. A threshold shift is the vacuum step of a blank, which is the same stack with a layer of HfO₂, less this stack's. The learned potential is poor for open 4f shells, so it melted Y in place of Tb, and only the DFT relaxation tells the two apart. There Tb is trivalent, with its 4f electrons held in the core, so their levels are left out of the gap.", "check_against_measurements": "This method missed its check: for six elements, differences between mean shifts were 0.32 V off, where 0.25 was allowed and predicting no change gives 0.44. That supports a large change's direction, and not its size. The other quantities are unchecked. No measured shift was compared for Tb. Measured with Ti alone, in other stacks: about +0.25 V for 1 nm of its oxide (Maeng et al., Applied Physics Letters 96, 082905, 2010).", "limits": "There is no silicon channel, gate metal or fixed charge, and the layer was put at the interface by hand. The potentials have no explicit long-range electrostatics. PET-MAD's energies favour large dipoles more than r²SCAN's do, so it probably exaggerates differences between layers. The slab's free faces can set its gap. The melt's height is fixed by an assumed volume for each oxide, which the added thickness mostly repeats.", "note": "This is one small glass. Its step scatters from glass to glass by 0.6 to 1.2 V, depending on the layer, so only the mean of many is a prediction. A state's shares are as our DFT code divides it among the atoms, and another division would give other shares.", "caution": "Some of these results are doubtful; see the notes after them.", "zero_of_the_shifts": "The blank only adds HfO₂ to HfO₂, which should shift nothing, yet its vacuum step lies 0.26 ± 0.05 V from that of the stack with no layer, for an unknown cause. So the zero of these shifts is unsure by about that much, and those from the blank were mostly more negative than the measured ones. This layer's mean shift is negative from the blank and positive from the stack with no layer, so the calculation doesn't show which way it moves a threshold.", "threshold_shift_of_all_cells_V": {"mean": -0.257, "standard_error": 0.068, "cells": 128, "mean_from_the_stack_with_no_layer": 0.008}, "r2SCAN": {"vacuum_step_hafnia_less_silica_eV": -1.571, "slab_gap_eV": 3.494, "highest_filled_state_shares": {"O": 0.96, "Si": 0.03, "Hf": 0.02, "Tb": 0.0, "Ti": 0.0}, "lowest_empty_state_shares": {"O": 0.23, "Si": 0.01, "Hf": 0.04, "Tb": 0.01, "Ti": 0.72}, "threshold_shift_V": -0.284, "largest_force_left_eV_per_angstrom": 0.154, "dopants": {"Tb": {"effective_coordination_number": 4.88, "oxygen_bond_angstrom": 2.232, "share_of_its_oxygens_on_Si": 0.37, "share_of_its_oxygens_on_Hf": 0.59}, "Ti": {"effective_coordination_number": 4.3, "oxygen_bond_angstrom": 1.874, "share_of_its_oxygens_on_Si": 0.5, "share_of_its_oxygens_on_Hf": 0.4}}, "Si_O_Si_bridges": 40, "oxygens_on_one_Si": 16, "O_O_bonds": 0}, "structure_from_the_learned_potentials": {"cell_angstrom": [10.5, 10.5, 29.0], "elements": "O O O O O O O O O O Si O O Si O Si O Si Si Si O O Si O Si Si O O O O O O O O O Si Si Si Si O O O O Si Si Si Si O O O O O O Si O Si Si Si O Si Si O O O Si O O O O O O O Hf O O Hf O O O Hf Hf O Hf O Hf Hf Hf Hf O Hf O O Hf O O O Hf Hf Hf O O O O O O O O O O O O Hf Hf O Hf Hf O O O Hf O O Hf O O O O O Hf O O O O O O Hf O O Hf O O O O Hf Tb O Tb O O Tb O Ti O Tb O O O O O Tb Tb Ti O O O", "tags": "000000101001100110010111001110000001011111110011010100101011101010111111111211222211112211212122112222211112221211221211111121212122122122112222111111111111111111111", "positions_angstrom": [[5.554, 1.892, 6.118], [6.562, 4.452, 5.61], [10.26, 9.547, 7.556], [0.335, 1.472, 8.674], [4.855, 10.169, 7.483], [3.696, 0.195, 5.142], [1.641, 8.295, 12.004], [0.95, 10.071, 5.229], [3.153, 9.193, 9.958], [6.982, 8.707, 7.584], [5.445, 3.518, 6.412], [8.303, 5.662, 11.623], [4.551, 3.916, 13.587], [2.313, 3.588, 6.046], [0.058, 5.784, 7.821], [5.053, 5.828, 11.023], [1.966, 5.292, 12.628], [0.138, 5.9, 6.207], [1.889, 1.726, 8.278], [5.194, 5.278, 17.475], [4.656, 7.613, 8.388], [4.114, 4.466, 11.072], [3.392, 7.695, 9.408], [8.026, 3.91, 9.649], [2.177, 0.62, 5.602], [10.296, 10.442, 8.884], [9.824, 6.044, 18.179], [9.582, 7.501, 12.683], [6.612, 3.664, 11.772], [8.821, 9.131, 5.525], [3.919, 3.954, 5.954], [5.776, 3.847, 8.002], [0.394, 7.495, 5.857], [2.238, 0.575, 7.21], [6.264, 9.827, 5.342], [5.406, 2.966, 12.577], [7.304, 8.705, 5.97], [3.039, 1.683, 11.154], [0.902, 6.09, 9.156], [1.042, 1.968, 14.551], [8.753, 10.43, 9.491], [6.124, 5.69, 9.846], [3.826, 6.835, 10.686], [2.494, 4.564, 11.292], [7.601, 5.665, 6.052], [6.919, 4.729, 8.806], [7.658, 9.621, 10.439], [7.5, 10.186, 11.929], [7.612, 5.646, 7.675], [5.598, 6.306, 12.455], [9.173, 5.46, 5.606], [0.681, 9.816, 10.069], [2.057, 3.175, 7.593], [10.387, 9.056, 6.013], [4.539, 1.882, 11.714], [5.102, 0.3, 5.998], [9.179, 7.026, 11.216], [5.566, 8.991, 8.348], [1.675, 4.879, 9.925], [1.932, 9.484, 11.025], [8.127, 4.044, 11.282], [7.103, 7.134, 5.515], [2.94, 7.93, 18.699], [1.957, 2.213, 5.18], [1.944, 2.756, 18.874], [1.336, 4.87, 5.696], [6.134, 9.533, 9.774], [10.363, 6.679, 10.211], [2.405, 0.352, 11.863], [2.051, 7.145, 8.713], [2.89, 1.614, 9.552], [9.298, 3.249, 11.976], [10.156, 2.176, 16.277], [3.903, 1.878, 15.597], [6.024, 4.29, 18.526], [1.254, 7.223, 22.326], [5.629, 7.497, 14.966], [8.283, 1.834, 20.28], [8.254, 5.857, 23.802], [10.005, 4.558, 23.43], [4.757, 1.974, 22.329], [4.757, 5.854, 23.798], [10.244, 5.088, 19.849], [8.994, 0.77, 15.254], [6.474, 8.5, 16.466], [9.695, 8.092, 18.883], [6.503, 9.806, 23.428], [6.507, 4.561, 23.429], [2.626, 7.591, 14.441], [9.454, 5.401, 16.175], [6.503, 8.334, 22.036], [9.071, 1.299, 17.954], [1.254, 1.972, 22.33], [1.006, 2.904, 17.57], [1.253, 8.663, 23.851], [8.252, 0.604, 23.805], [2.963, 6.237, 19.611], [9.894, 0.72, 19.682], [10.002, 9.808, 23.429], [3.005, 3.083, 22.044], [10.005, 3.084, 22.042], [8.251, 8.663, 23.848], [4.758, 3.414, 23.855], [0.148, 6.436, 14.907], [4.88, 6.718, 20.255], [6.252, 2.4, 16.658], [8.392, 8.574, 17.37], [4.751, 0.604, 23.801], [10.005, 8.333, 22.039], [3.004, 8.335, 22.039], [6.038, 1.353, 18.955], [8.254, 7.222, 22.323], [4.879, 0.818, 17.3], [0.927, 6.823, 20.14], [4.754, 7.222, 22.324], [3.006, 4.558, 23.431], [0.618, 9.603, 19.352], [1.255, 5.853, 23.799], [8.265, 4.4, 19.801], [6.74, 5.84, 19.728], [6.157, 2.136, 13.79], [1.682, 4.331, 19.566], [1.903, 9.303, 17.832], [0.716, 0.255, 16.606], [8.255, 3.415, 23.855], [8.651, 9.6, 19.825], [10.002, 5.805, 21.843], [5.563, 9.432, 18.077], [8.255, 1.971, 22.33], [3.296, 10.116, 16.694], [1.254, 3.412, 23.858], [2.997, 0.556, 21.844], [6.13, 6.616, 17.778], [3.004, 5.807, 21.844], [10.0, 0.556, 21.845], [7.56, 2.746, 18.499], [4.754, 8.662, 23.852], [6.502, 0.556, 21.844], [9.706, 9.449, 15.861], [8.274, 7.064, 20.149], [1.251, 0.603, 23.803], [6.506, 5.806, 21.841], [6.507, 3.085, 22.041], [3.003, 9.809, 23.429], [7.317, 0.282, 13.998], [8.795, 3.66, 17.195], [4.15, 6.139, 14.193], [7.82, 5.91, 15.376], [5.031, 4.82, 15.934], [2.229, 0.301, 14.875], [3.691, 5.344, 18.026], [0.998, 7.592, 13.715], [8.146, 8.047, 10.517], [6.592, 10.006, 19.855], [5.962, 10.331, 15.743], [9.933, 3.832, 15.061], [1.068, 1.925, 20.063], [0.405, 8.221, 17.143], [7.992, 8.804, 14.834], [0.486, 3.583, 13.268], [7.479, 7.0, 13.644], [5.219, 2.988, 15.283], [2.125, 2.962, 11.633], [0.535, 9.268, 14.38], [3.332, 2.017, 18.561]]}, "structure_after_r2SCAN": {"cell_angstrom": [10.5, 10.5, 29.0], "elements": "O O O O O O O O O O Si O O Si O Si O Si Si Si O O Si O Si Si O O O O O O O O O Si Si Si Si O O O O Si Si Si Si O O O O O O Si O Si Si Si O Si Si O O O Si O O O O O O O Hf O O Hf O O O Hf Hf O Hf O Hf Hf Hf Hf O Hf O O Hf O O O Hf Hf Hf O O O O O O O O O O O O Hf Hf O Hf Hf O O O Hf O O Hf O O O O O Hf O O O O O O Hf O O Hf O O O O Hf Tb O Tb O O Tb O Ti O Tb O O O O O Tb Tb Ti O O O", "tags": "000000101001100110010111001110000001011111110011010100101011101010111111111211222211112211212122112222211112221211221211111121212122122122112222111111111111111111111", "positions_angstrom": [[5.554, 1.892, 6.118], [6.562, 4.452, 5.61], [10.26, 9.547, 7.556], [0.335, 1.472, 8.674], [4.855, 10.169, 7.483], [3.696, 0.195, 5.142], [1.622, 8.252, 12.074], [0.95, 10.071, 5.229], [3.102, 9.142, 9.984], [6.982, 8.707, 7.584], [5.445, 3.518, 6.412], [8.254, 5.587, 11.565], [4.557, 3.692, 13.527], [2.313, 3.588, 6.046], [0.058, 5.784, 7.821], [5.022, 5.742, 11.012], [1.997, 5.27, 12.599], [0.138, 5.9, 6.207], [1.889, 1.726, 8.278], [4.952, 4.983, 17.472], [4.656, 7.613, 8.388], [4.052, 4.413, 10.986], [3.413, 7.659, 9.434], [8.027, 3.864, 9.604], [2.177, 0.62, 5.602], [10.296, 10.442, 8.884], [9.652, 5.796, 18.173], [9.52, 7.387, 12.669], [6.666, 3.488, 11.755], [8.821, 9.131, 5.525], [3.919, 3.954, 5.954], [5.776, 3.847, 8.002], [0.394, 7.495, 5.857], [2.238, 0.575, 7.21], [6.264, 9.827, 5.342], [5.458, 2.769, 12.535], [7.304, 8.705, 5.97], [2.999, 1.62, 11.176], [0.898, 6.019, 9.172], [0.931, 1.964, 14.684], [8.742, 10.418, 9.451], [6.116, 5.656, 9.853], [3.894, 6.859, 10.732], [2.446, 4.456, 11.281], [7.601, 5.665, 6.052], [6.919, 4.729, 8.806], [7.677, 9.571, 10.385], [7.554, 10.112, 11.879], [7.612, 5.646, 7.675], [5.589, 6.081, 12.47], [9.173, 5.46, 5.606], [0.642, 9.779, 10.091], [2.057, 3.175, 7.593], [10.387, 9.056, 6.013], [4.542, 1.77, 11.636], [5.102, 0.3, 5.998], [9.139, 6.959, 11.18], [5.566, 8.991, 8.348], [1.6, 4.76, 9.932], [1.886, 9.424, 11.05], [8.155, 3.957, 11.233], [7.103, 7.134, 5.515], [2.716, 7.758, 18.785], [1.957, 2.213, 5.18], [1.689, 2.542, 18.892], [1.336, 4.87, 5.696], [6.134, 9.514, 9.773], [10.375, 6.622, 10.236], [2.363, 0.288, 11.89], [2.092, 7.035, 8.766], [2.853, 1.589, 9.573], [9.39, 3.261, 11.922], [9.939, 1.955, 16.266], [3.857, 1.556, 15.48], [5.739, 3.982, 18.541], [0.978, 6.945, 22.303], [5.552, 7.222, 14.893], [8.02, 1.57, 20.256], [7.978, 5.58, 23.779], [9.728, 4.28, 23.408], [4.481, 1.696, 22.306], [4.481, 5.577, 23.776], [9.986, 4.798, 19.826], [8.922, 0.496, 15.212], [6.439, 8.091, 16.432], [9.562, 7.829, 18.925], [6.226, 9.529, 23.405], [6.231, 4.284, 23.406], [2.475, 7.26, 14.532], [9.354, 5.112, 16.188], [6.227, 8.056, 22.014], [8.847, 1.03, 17.916], [0.977, 1.694, 22.308], [0.754, 2.732, 17.583], [0.977, 8.385, 23.828], [7.976, 0.327, 23.783], [2.715, 6.012, 19.584], [9.634, 0.468, 19.661], [9.726, 9.531, 23.406], [2.729, 2.806, 22.022], [9.728, 2.806, 22.02], [7.975, 8.386, 23.826], [4.482, 3.137, 23.833], [0.082, 5.82, 14.662], [4.62, 6.448, 20.236], [6.174, 2.118, 16.595], [8.301, 8.32, 17.371], [4.475, 0.327, 23.778], [9.728, 8.056, 22.016], [2.728, 8.058, 22.016], [5.87, 0.978, 18.844], [7.978, 6.944, 22.301], [4.851, 0.408, 17.135], [0.647, 6.587, 20.128], [4.477, 6.945, 22.302], [2.729, 4.28, 23.408], [0.409, 9.395, 19.347], [0.979, 5.576, 23.777], [8.007, 4.144, 19.814], [6.498, 5.556, 19.718], [6.147, 1.917, 13.758], [1.446, 4.112, 19.585], [1.742, 9.138, 17.853], [0.563, 0.044, 16.612], [7.979, 3.137, 23.833], [8.438, 9.328, 19.81], [9.726, 5.528, 21.821], [5.44, 9.041, 17.971], [7.978, 1.694, 22.308], [3.14, 9.883, 16.656], [0.978, 3.134, 23.836], [2.721, 0.279, 21.822], [5.925, 6.296, 17.754], [2.728, 5.529, 21.822], [9.724, 0.278, 21.823], [7.337, 2.472, 18.475], [4.478, 8.385, 23.829], [6.225, 0.279, 21.822], [9.586, 9.191, 15.893], [8.004, 6.813, 20.115], [0.975, 0.326, 23.78], [6.23, 5.529, 21.818], [6.231, 2.807, 22.019], [2.727, 9.532, 23.406], [7.263, 0.018, 13.956], [8.648, 3.461, 17.299], [4.066, 5.872, 14.151], [7.761, 5.926, 15.611], [4.855, 4.522, 15.927], [2.029, 0.17, 14.87], [3.44, 5.154, 17.973], [0.958, 7.321, 13.661], [8.156, 7.992, 10.44], [6.35, 9.628, 19.836], [5.916, 9.975, 15.693], [9.394, 3.492, 14.998], [0.761, 1.724, 20.062], [0.307, 7.964, 17.167], [7.938, 8.536, 14.799], [0.378, 3.693, 13.449], [7.473, 6.713, 13.647], [5.144, 2.72, 15.233], [2.105, 2.885, 11.718], [0.448, 8.927, 14.464], [3.068, 1.801, 18.639]]}, "notes_on_the_results": {"known_limit": "Where our DFT code holds a lanthanide's 4f shell in the core, it uses pslibrary's PAW files with an added f projector. That projector was set by agreement with VASP, so a repeat in VASP isn't wholly independent. "}, "run_times": ["melt and quench of 2 cells with the learned potential PET-MAD, 64 runs (165 atoms): 2,053 to 5,616 s each on 4 vCPUs (AMD EPYC, Intel Xeon).", "r²SCAN relaxation in our DFT code, 128 runs (165 atoms): 130 to 933 s each on 16 vCPUs (AMD EPYC, Intel Xeon).", "HSE06 single point in our DFT code, 4 runs (165 atoms): 661 to 766 s each on 16 vCPUs (AMD EPYC)."]}